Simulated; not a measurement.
{"property": "XPS core-level shifts at a defect", "host": "α-quartz SiO₂", "formula": "SiO2", "space_group": "P3_221", "defect": "P on a site of Si next to a vacancy of O", "symbol": "P_Si–v_O(-1)", "charge": -1, "series": ["Core-level shifts of P in α-quartz SiO₂", "Core-level shifts of the host's atoms around a guest on a site of Si next to a vacancy of O in α-quartz SiO₂"], "method": "Every value is calculated by DFT, and not measured, in the plane-wave PAW program VASP 6.6.1. The cell has 144 sites, on a lattice from r²SCAN in our DFT code, with one mean-value k-point, a cutoff of 410 eV and the PAW files O, P_GW and Si_GW. The start is the lowest state of this charge in an earlier search of many sites, shapes and spins, in r²SCAN and HSE06. Its relaxation is in the meta-GGA r²SCAN, as a closed shell. That state's bonds, charges and core levels are used to choose at most three atoms, within 5.5 Å of the defect. On that structure, r²SCAN, the screened hybrid HSE06 and the GGA PBEsol give each one's binding energy as the difference of two total energies (ΔSCF), without and with a whole core hole. Its electron leaves the cell, the valence electrons relax, and the atoms and the other core electrons are held. The hole has no spin, and there is no spin–orbit coupling. Such an energy holds a constant of the PAW file, so only its shift is given, from a reference in the same supercell. Our own code aligns each cell with the perfect one by its far atoms' core levels, and takes out the potential of a charged defect's images, as Kumagai and Oba's point charges (Phys. Rev. B 89, 195205) in the crystal's calculated static permittivity. Bader charges are from critic2, with the smooth valence density summed in the whole density's basins, so they can differ from all-electron ones. The warm-ups start from neutral atoms' density, which in a charged cell draws a harmless warning from VASP's mixer (BRMIX).", "definitions": "A positive shift is to a higher binding energy. It's that between two peaks of one sample, with one Fermi level, in the limit of few defects. A defect that moves the Fermi level also moves all the peaks together, which isn't counted. A charged defect's own potential is counted, with no screening by free carriers or by a nearby defect of the other sign. The initial-state part is from the Kohn–Sham core level in the ground state, and the screening part is the rest, which is negative where the electrons screen the hole better than at the reference. The final state is the one that an SCF with a closed shell reached, and there are no satellites, widths or intensities. Few atoms lie beside a dilute defect, so a shift doesn't show that its peak could be seen. A small v is a vacancy.", "lab_check": "This method missed its lab check, whose mark was a mean miss of 25%. On 36 shifts of a host's atom with one or two known bonds changed, r²SCAN's mean miss was 0.63 eV, or 56% of the measured shifts' mean size (59% in HSE06 and 52% in PBEsol). Of the 34 that were measured at 0.3 eV or more, it gave 33 the right sign and 1 almost no shift, but it gave the smaller shift of Si–H in silicon the wrong sign. All are lines of O, C, Si, Ge or As, so no metal's line was checked, and none was measured at a lone defect in a bulk crystal. They are of the same bond at a surface, at an interface or in a film, where its strain, screening and charge differ. Our shift was too large in 13 of the 14 where our defect was charged (mostly O–H), and too small in 15 of the 22 where it was neutral. On 6 shifts between two forms of a guest, mostly in heavily doped or implanted samples, r²SCAN's mean miss was 2.55 eV (89%), with every sign right. Most of that miss is from two shifts in SiO₂ between forms of opposite charge, which it made about 2.5 times too large.", "known_error": "In our tests in r²SCAN, a cell about twice as large moved 35 shifts at 16 charged defects by a mean 0.02 eV (1.5% of their mean size) and at most 0.08, and 12 shifts at 6 neutral ones by a mean 0.04 eV (6%) and at most 0.15, at a deep defect in silicon. A cutoff of 600 eV with harder PAW files for the light elements moved 20 shifts by a mean 0.01 eV (0.7%). Like atoms' core levels in the perfect cells differ by up to 0.04 eV, and mostly by under 0.01, so a shift of under 0.1 eV means little. Searching 61 defects again, with three times the random moves, found a lower state at 7 of their 183 stable charges (4%).", "notes": ["In our tests on a few gas molecules, the frozen core of this PAW file for P made P 2p shifts about 8% larger than all-electron ΔSCF's in PySCF.", "In our tests on a few gas molecules, the frozen core of this PAW file for Si made Si 2p shifts about 10% larger than all-electron ΔSCF's in PySCF with bonds to F or Cl, and about 20% with bonds to O."], "lines": [{"line": "P 2p", "atom": "P1", "which": "the defect's own P", "neighbours_in_r²SCAN": "2 O at 1.67 to 1.68 Å and 1 Si at 2.33 Å", "Bader_charge_in_r²SCAN_e": 1.02, "against": "the line of P_Si(+1) in the same crystal", "shift_eV": {"r²SCAN": -6.6, "HSE06": -6.58, "PBEsol": -6.15}, "agreement_between_methods": "The three methods agree on the sign. They span 0.45 eV, or 7% of their mean size.", "parts_in_r²SCAN_eV": {"initial_state": -5.9, "screening": -0.7}, "alignment_and_images_included_in_r²SCAN_eV": -1.46, "reference_sites_in_r²SCAN": [{"neighbours": "4 O at 1.53 Å", "Bader_charge_e": 3.82}]}, {"line": "O 1s", "atom": "O4", "which": "the O whose bonds the defect changes most, or one of several such, which is on or near a site of its own, 1.5 Å from the nearest part of the defect", "neighbours_in_r²SCAN": "1 Si at 1.63 Å and 1 P at 1.67 Å", "Bader_charge_in_r²SCAN_e": -1.55, "against": "the line of O in the perfect crystal", "shift_eV": {"r²SCAN": -1.29, "HSE06": -1.29, "PBEsol": -1.25}, "agreement_between_methods": "The three methods agree on the sign. They span 0.04 eV, or 3% of their mean size.", "parts_in_r²SCAN_eV": {"initial_state": -0.66, "screening": -0.63}, "alignment_and_images_included_in_r²SCAN_eV": -0.72, "reference_sites_in_r²SCAN": [{"neighbours": "2 Si at 1.61 to 1.62 Å", "Bader_charge_e": -1.62}]}, {"line": "Si 2p", "atom": "Si2", "which": "the Si whose bonds the defect changes most, or one of several such, which is on or near a site of its own, 1.2 Å from the nearest part of the defect", "neighbours_in_r²SCAN": "4 O at 1.63 to 1.88 Å and 1 P at 2.33 Å", "Bader_charge_in_r²SCAN_e": 2.95, "against": "the line of Si in the perfect crystal", "shift_eV": {"r²SCAN": -1.82, "HSE06": -1.77, "PBEsol": -1.76}, "agreement_between_methods": "The three methods agree on the sign. They span 0.06 eV, or 3% of their mean size.", "parts_in_r²SCAN_eV": {"initial_state": -1.06, "screening": -0.76}, "alignment_and_images_included_in_r²SCAN_eV": -0.72, "reference_sites_in_r²SCAN": [{"neighbours": "4 O at 1.61 to 1.62 Å", "Bader_charge_e": 3.23}]}], "structure_in_r²SCAN": {"shape": "One P lies between the sites, with 2 O at 1.67 to 1.68 Å and 1 Si at 2.33 Å. A 2-fold site of O is empty, 1.22 Å from the P. A 4-fold site of Si is empty, 1.41 Å from the P. The two empty sites are 1.62 Å apart. Of the host's other atoms, these have drawn together: O–Si from 3.53 to 1.87 Å.", "largest_force_eV_per_Å": 0.02, "triplet_above_the_closed_shell_at_this_structure_and_k_point_eV": 3.2, "nearest_and_most_shifted_atoms": {"columns": "atom, x, y and z (Å from the defect's middle), Bader charge (e), and initial-state shift (eV; O 1s, P 2p and Si 2p) from its own site in the perfect crystal, or for one of the defect's own atoms from its reference", "rows": ["P1 0.400 0.555 0.113 +1.02 -5.90", "Si2 0.285 -1.736 0.542 +2.95 -1.06", "O3 0.365 0.632 -1.564 -1.55 -0.54", "O4 -1.184 0.978 0.447 -1.55 -0.66", "O5 -1.131 -1.721 -0.683 -1.59 -2.22", "O6 1.768 -1.538 1.679 -1.60 -2.13", "O7 -0.584 -2.346 1.804 -1.61 -1.34", "O8 0.990 -2.956 -0.282 -1.62 -1.39", "Si9 -1.568 2.289 1.340 +3.22 -0.63", "Si10 0.824 1.960 -2.396 +3.22 -0.51", "Si11 -1.505 -2.352 -2.101 +3.21 -1.18", "O12 3.375 1.216 0.032 -1.63 -0.60", "O13 0.890 3.199 -1.357 -1.62 -0.60", "O14 -0.280 2.763 2.199 -1.62 -0.68", "O15 2.306 1.960 2.407 -1.63 -0.62", "O16 0.371 0.661 3.628 -1.61 -0.68", "Si17 2.829 -1.975 2.786 +3.21 -1.01", "O18 -2.155 -3.842 -1.850 -1.62 -0.99"]}, "references": {"P_Si(+1)": "One P lies on a 4-fold site of Si, with 4 O at 1.53 Å."}, "primitive_cell_Å": ["4.9192 0.0000 0.0000", "-2.4596 4.2602 0.0000", "0.0000 0.0000 5.4160"], "supercell_matrix": [[-2, 1, 0], [-2, -3, 0], [2, 1, 2]], "nearest_image_Å": 13}, "run_times": ["r²SCAN relaxation in VASP, with core levels and a triplet's single point (143 atoms): 1,318 s on 16 vCPUs (AMD EPYC).", "r²SCAN relaxation of the perfect cell in VASP, with core levels and Bader charges (144 atoms): 271 s on 16 vCPUs (Intel Xeon).", "r²SCAN relaxation in VASP, with core levels, a triplet's single point and Bader charges (144 atoms): 1,030 s on 16 vCPUs (AMD EPYC).", "r²SCAN single point in VASP, and its Bader charges in critic2, 3 runs (143 to 144 atoms): 191 to 221 s each on 16 vCPUs (AMD EPYC, Intel Xeon).", "r²SCAN single points without a core hole and with each, in VASP, from a semilocal warm-up, 4 runs (143 to 144 atoms): 248 to 439 s each on 16 vCPUs (AMD EPYC, Intel Xeon).", "HSE06 single point without a core hole, in VASP, from a semilocal warm-up, 3 runs (143 to 144 atoms): 470 to 925 s each on 16 vCPUs (AMD EPYC).", "HSE06 single point with a core hole, in VASP, from a semilocal warm-up, 6 runs (143 to 144 atoms): 649 to 1,044 s each on 16 vCPUs (AMD EPYC, Intel Xeon).", "PBEsol single points without a core hole and with each, in VASP, from a semilocal warm-up, 4 runs (143 to 144 atoms): 152 to 290 s each on 16 vCPUs (AMD EPYC).", "PBEsol single point without a core hole, in VASP, from a semilocal warm-up (144 atoms): 74 s on 16 vCPUs (Intel Xeon)."]}